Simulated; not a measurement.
{"formula": "CuTi2O2(PO4)2", "space_group": "P2_1/c", "property": "magnetic ordering temperature, exchange couplings and magnons", "method": {"name": "r²SCAN+U (U = 3 eV on Cu and 1.4 eV on Ti) fit to collinear orders' energies, with a classical Monte Carlo", "program": "The DFT code and UppASD 6.0.2", "known_error": "Our tests had too few crystals with such spins to give its error."}, "notes": ["These values belong to the calculated collinear order, which may well not be the real one, and another order would have others.", "The couplings are from the energies of collinear orders, with the relaxed crystal held. 17 runs were made, in cells of up to 60 atoms. The k-meshes have 18 to 36 points.", "Without a U, this fit gave KCuF₃ five times its measured temperature, so with spins on Cu its temperatures may be far too high.", "The Curie–Weiss temperature is much rougher than an ordering temperature, and can have the wrong sign where couplings compete.", "A coupling's neighbours are the number of such pairs that an atom of its first site has, on average.", "With the same couplings, quantum spins S would have mean-field and Curie–Weiss temperatures (S + 1)/S times as large as these classical ones.", "With a U the couplings and magnons may still be too strong. Classical spins order too low, which can hide that in the temperature.", "The remaining notes are on the crystal's structure and ground state.", "A crystal with this formula and space group has been made, but this one began from another, predicted structure, and needn't have the same arrangement of atoms.", "In our tests on ten oxides and oxychlorides of divalent Cu, the gap in r²SCAN with a U missed measured ones by 0.4 eV on average, and was from 1.0 too narrow to 0.4 too wide.", "r²SCAN+U can choose the wrong magnetic order, or give one to a crystal that really has none."], "caution": "Some of these results are doubtful; see the notes after them.", "structure": {"cell": {"a": 7.269, "b": 7.097, "c": 7.446, "beta": 117.93}, "sites": [["Cu", "2a", 0, 0, 0], ["Ti", "4e", 0.2636, 0.2209, 0.796], ["P", "4e", 0.2506, 0.6326, 0.0015], ["O", "4e", 0.0577, 0.7382, 0.3974], ["O", "4e", 0.2254, 0.1551, 0.0035], ["O", "4e", 0.2424, 0.5202, 0.1732], ["O", "4e", 0.2494, 0.4995, 0.8392], ["O", "4e", 0.4424, 0.7403, 0.5886]], "relaxed_in": "r²SCAN+U (U = 3 eV on Cu and 1.4 eV on Ti)", "starting_structure": "a calculated one from the Open Quantum Materials Database"}, "values": {"neel_temperature_K": 0.59, "mean_field_temperature_K": 1.3, "curie_weiss_temperature_K": -0.97, "model_keeps_the_order": true, "magnon_bandwidth_meV": 0.76, "fastest_magnon_speed_km_per_s": 0.37, "mean_spins_with_what_they_induce_μB": {"Cu": 1.0}, "chief_couplings": [{"pair": "Cu–Cu", "distance_Å": 5.14, "neighbours": 4, "spins": "opposed", "J_meV": -0.07}, {"pair": "Cu–Cu", "distance_Å": 7.1, "neighbours": 2, "spins": "parallel", "J_meV": 0.01}, {"pair": "Cu–Cu", "distance_Å": 7.45, "neighbours": 2, "spins": "parallel", "J_meV": 0.01}]}, "ground_state": {"method": "r²SCAN+U", "program": "dft", "energy_above_hull_meV_per_atom": 0, "magnetic_order": "antiferromagnetic", "kind_of_order_is_decided_in_this_method": false}, "notes_on_the_results": {"notes": ["They are fitted to E = −Σ J e·e over pairs of unit vectors, so a positive J favours parallel spins. There are 6 couplings, out to 7.6 Å, which take in those of longer bonds. Of the couplings, 3 are too small to tell from none, and taken as none. The fit misses the energies by 0.01 meV per spin, where those energies span 0.30 meV per spin.", "All of one atom's couplings add up to: Cu +0.34 meV. In such a sum each counts as positive where it favours this order. In the model, parallel spins lie 0.29 meV per spin above this order, with the structure held.", "In the model this order is stable against every small turn, so no spiral, canting or other order lies lower.", "In one direction its order has next to no stiffness, since its layers or chains are hardly coupled or since couplings cancel, and a lone layer or chain of such spins never quite orders. So the Monte Carlo's figure is only an estimate: the temperature at which the order spreads across the finite sample that was simulated, or across one of its layers. Whether and where the real crystal orders would depend on its anisotropy and on quantum fluctuations, which are left out.", "The magnons are from linear spin-wave theory without anisotropy. The long waves' speed in the slowest direction couldn't be settled.", "The remaining notes are on the crystal's structure and ground state.", "The magnetic order is undecided, since the lowest states are too close to rank with confidence.", "The gap depends on the order: in r²SCAN+U and on the same k-points, another state, with a net moment of 1.0 μB per formula unit, has a gap that is 0.09 eV narrower."]}, "run_times": {"this_property": ["r²SCAN+U single point, 17 runs (spin-polarised): from 14 s (30 atoms, 36 k-points) to 44 s (60 atoms, 18 k-points) on 16 vCPUs, summing to 7.8 min.", "UppASD, classical Heisenberg Monte Carlo temperature scan with the model's ground state and spin waves (2 spins and 8 couplings per cell, supercells of some thousands of spins): 26 s on 16 vCPUs (AMD EPYC).", "Together these used 2.2 vCPU-hours."]}}